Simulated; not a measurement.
{"formula": "C10H20N4O4S", "space_group": "P-1", "property": "band gap", "method": {"name": "HSE06, without phonons or spin–orbit coupling, but for the values that name the coupling", "program": "dft"}, "notes": ["Coordinates of k are in the reciprocal axes of the conventional cell."], "structure": {"cell": {"a": 3.865, "b": 11.713, "c": 15.387, "alpha": 70.17, "beta": 88.13, "gamma": 91.72}, "sites": [["C", "2i", 0.0109, 0.3079, 0.5562], ["C", "2i", 0.1812, 0.3167, 0.4642], ["C", "2i", 0.217, 0.9475, 0.8947], ["C", "2i", 0.276, 0.197, 0.4537], ["C", "2i", 0.2789, 0.9739, 0.7923], ["C", "2i", 0.3244, 0.3934, 0.917], ["C", "2i", 0.3936, 0.2168, 0.3541], ["C", "2i", 0.4181, 0.6815, 0.2031], ["C", "2i", 0.4131, 0.8674, 0.7683], ["C", "2i", 0.5053, 0.1038, 0.3347], ["H", "1a", 0, 0, 0], ["H", "1g", 0, 0.5, 0.5], ["H", "2i", 0.008, 0.3653, 0.41], ["H", "2i", 0.0519, 0.1327, 0.4744], ["H", "2i", 0.0394, 0.0053, 0.7577], ["H", "2i", 0.1583, 0.7703, 0.2769], ["H", "2i", 0.1436, 0.8369, 0.1562], ["H", "2i", 0.1835, 0.257, 0.3086], ["H", "2i", 0.2043, 0.4128, 0.0407], ["H", "2i", 0.2243, 0.7903, 0.7933], ["H", "2i", 0.3019, 0.0312, 0.3589], ["H", "2i", 0.2673, 0.9325, 0.626], ["H", "2i", 0.411, 0.378, 0.4535], ["H", "2i", 0.3525, 0.1639, 0.1941], ["H", "2i", 0.357, 0.4754, 0.734], ["H", "2i", 0.4471, 0.2858, 0.0461], ["H", "2i", 0.3864, 0.5846, 0.3388], ["H", "2i", 0.478, 0.1561, 0.5013], ["H", "2i", 0.3922, 0.7145, 0.6672], ["H", "2i", 0.4353, 0.7649, 0.0645], ["H", "2i", 0.4597, 0.0531, 0.7663], ["O", "2i", 0.039, 0.7901, 0.3807], ["O", "2i", 0.0639, 0.0302, 0.9179], ["O", "2i", 0.0825, 0.59, 0.4354], ["O", "2i", 0.31, 0.852, 0.9522], ["N", "2i", 0.2281, 0.769, 0.2118], ["N", "2i", 0.3292, 0.3625, 0.0082], ["N", "2i", 0.5048, 0.5918, 0.2768], ["N", "2i", 0.4773, 0.3095, 0.8847], ["S", "2i", 0.1439, 0.5212, 0.8508]], "relaxed_in": "r²SCAN+rVV10", "starting_structure": "a measured one from the Crystallography Open Database"}, "values": {"band_gap_eV": 4.54, "gap_type": "direct", "valence_top_at": "zone-boundary point k = (0, 0.5, 0.5)", "conduction_bottom_at": "zone-boundary point k = (0, 0.5, 0.5)", "least_direct_gap_eV": 4.54, "band_gap_with_spin_orbit_eV": 4.53}, "ground_state": {"method": "r²SCAN+rVV10", "program": "dft", "energy_above_hull_meV_per_atom": 96, "band_gap_eV": 3.75, "magnetic_order": "none"}, "notes_on_the_results": {"notes": ["The valence bands are as high at the zone-boundary point k = (0, 0.5, 0), to within 0.01 eV.", "The conduction bands are as low at a point near k = (0.06, 0.47, 0.44), to within 0.01 eV.", "The gap with spin–orbit coupling is HSE06's, less the 0.01 eV that the coupling takes from the gap in r²SCAN on this structure.", "The remaining notes are on the crystal's structure and ground state.", "Its volume ends 6% smaller than in the measured structure from which it began. The calculation leaves out thermal and zero-point expansion."], "on_the_method": {"known_error": "In our tests on crystals other than halides to which it gave 4 to 6 eV, HSE06 missed 14 measured band gaps by 0.4 eV on average, nearly always too narrow, and 28 edges of absorption by as much, either way."}}, "run_times": {"this_property": ["HSE06 single point with band energies (78 atoms, 12 k-points, bands at 6 k-points): 55 s on 32 vCPUs (AMD EPYC).", "r²SCAN single point, 2 runs (78 atoms): 12 s (20 k-points) and 21 s (60 k-points) on 16 vCPUs (AMD EPYC).", "r²SCAN single point with band energies, 2 runs (78 atoms, 20 k-points): 22 s (bands at 45 k-points) and 38 s (bands at 105 k-points) on 16 vCPUs (AMD EPYC).", "r²SCAN+SOC single point with band energies (78 atoms, 20 k-points, with a search for the band edges over many further k-points): 75 s on 16 vCPUs (AMD EPYC).", "Together these used 74 vCPU-minutes.", "Of these, the runs added for a study of the band edges with spin–orbit coupling (methods run: r²SCAN, r²SCAN+SOC) used 45 vCPU-minutes.", "A calculation may also rest on runs that weren't added for it."]}}